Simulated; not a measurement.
{"formula": "SrTa2V2O11", "space_group": "Cm", "property": "electric field gradients and quadrupole couplings", "method": {"name": "r²SCAN", "program": "dft", "known_error": "In our tests on 74 crystals, 83 quadrupole couplings of various elements lay typically 10% from the measured ones, and within 25% four times in five, though small ones can be far off."}, "notes": ["The gradients are for atoms at rest. Vzz is the tensor's principal value of largest size. A coupling is the size of eQVzz/h, for the isotope's tabulated quadrupole moment Q (Stone, IAEA, INDC(NDS)-0833, 2021). A site's number counts its element's sites in the structure's order.", "Spin–orbit coupling is left out, which can move the gradients at and beside Ta. In our tests it moved some heavy elements' by next to nothing, and Bi's in Bi₂Se₃ by over half.", "The remaining notes are on the crystal's structure and ground state.", "In our tests on thirteen oxides of pentavalent V, the gap in r²SCAN was from 13% narrower than the measured one to 30% wider, and more often wider."], "structure": {"cell": {"a": 9.527, "b": 5.549, "c": 9.515, "beta": 109.22}, "sites": [["Sr", "2a", 0, 0, 0], ["Ta", "2a", 0.0858, 0, 0.3892], ["Ta", "2a", 0.8266, 0, 0.6119], ["V", "2a", 0.3655, 0, 0.1852], ["V", "2a", 0.5732, 0, 0.8155], ["O", "2a", 0.2313, 0, 0.2701], ["O", "2a", 0.2725, 0, 1.0066], ["O", "2a", 0.5996, 0, -0.0059], ["O", "2a", 0.746, 0, 0.7882], ["O", "2a", 0.9288, 0, 0.4705], ["O", "4b", 0.1932, 0.2504, 0.5154], ["O", "4b", 0.4742, 0.2597, 0.2267], ["O", "4b", 0.4739, 0.2594, 0.7453]], "relaxed_in": "r²SCAN", "starting_structure": "a calculated one from the Open Quantum Materials Database"}, "values": {"sites": {"Sr": {"Vzz_1e21_V_per_m2": -6.2, "asymmetry": 0.69, "isotope": "87Sr", "quadrupole_coupling_size_MHz": 45.7, "highest_NQR_line_MHz": 7.31}, "Ta1": {"Vzz_1e21_V_per_m2": -2.88, "asymmetry": 0.39, "isotope": "181Ta", "quadrupole_coupling_size_MHz": 220, "highest_NQR_line_MHz": 46.5}, "Ta2": {"Vzz_1e21_V_per_m2": -2.88, "asymmetry": 0.17, "isotope": "181Ta", "quadrupole_coupling_size_MHz": 221, "highest_NQR_line_MHz": 47.1}, "V1": {"Vzz_1e21_V_per_m2": 1.61, "asymmetry": 0.36, "Vzz_axis": "at 42° to its shortest bond (to O)", "isotope": "51V", "quadrupole_coupling_size_MHz": 2.03, "highest_NQR_line_MHz": 0.429}, "V2": {"Vzz_1e21_V_per_m2": 1.1, "asymmetry": 0.67, "Vzz_axis": "at 37° to its shortest bond (to O)", "isotope": "51V", "quadrupole_coupling_size_MHz": 1.39, "highest_NQR_line_MHz": 0.284}, "O1": {"Vzz_1e21_V_per_m2": 3.39, "asymmetry": 0.21, "isotope": "17O", "quadrupole_coupling_size_MHz": 2.1, "highest_NQR_line_MHz": 0.624}, "O2": {"Vzz_1e21_V_per_m2": 0.52, "asymmetry": 0.32, "isotope": "17O", "quadrupole_coupling_size_MHz": 0.325, "highest_NQR_line_MHz": 0.096}, "O3": {"Vzz_1e21_V_per_m2": -0.51, "asymmetry": 0.44, "isotope": "17O", "quadrupole_coupling_size_MHz": 0.313, "highest_NQR_line_MHz": 0.091}, "O4": {"Vzz_1e21_V_per_m2": 3.72, "asymmetry": 0.04, "isotope": "17O", "quadrupole_coupling_size_MHz": 2.3, "highest_NQR_line_MHz": 0.691}, "O5": {"Vzz_1e21_V_per_m2": 1.78, "asymmetry": 0.42, "isotope": "17O", "quadrupole_coupling_size_MHz": 1.1, "highest_NQR_line_MHz": 0.32}, "O6": {"Vzz_1e21_V_per_m2": 1.83, "asymmetry": 0.44, "isotope": "17O", "quadrupole_coupling_size_MHz": 1.13, "highest_NQR_line_MHz": 0.328}, "O7": {"Vzz_1e21_V_per_m2": 3.74, "asymmetry": 0.16, "isotope": "17O", "quadrupole_coupling_size_MHz": 2.32, "highest_NQR_line_MHz": 0.691}, "O8": {"Vzz_1e21_V_per_m2": 3.57, "asymmetry": 0.28, "isotope": "17O", "quadrupole_coupling_size_MHz": 2.21, "highest_NQR_line_MHz": 0.652}}}, "ground_state": {"method": "r²SCAN", "program": "dft", "energy_above_hull_meV_per_atom": 0, "magnetic_order": "none"}, "notes_on_the_results": {"notes": ["By Löwdin's projections, V1's d orbitals hold 3.25 electrons, and dxy + dx²−y² − (dxz + dyz)/2 − dz² is −0.02, with z along the axis of Vzz; V2's d orbitals hold 3.25 electrons, and dxy + dx²−y² − (dxz + dyz)/2 − dz² is −0.06, with z along the axis of Vzz. These counts move charge from anions to cations, so they compare only between sites with like neighbours, and to about 0.03 electron. A positive imbalance makes Vzz more positive, but uneven p orbitals, which aren't counted, often outweigh it."]}, "run_times": {"this_property": ["r²SCAN single point with electric field gradients (16 atoms, 192 k-points): 20 s on 16 vCPUs (AMD EPYC).", "r²SCAN single point (16 atoms, 192 k-points): 13 s on 16 vCPUs (AMD EPYC).", "Together these used 8.8 vCPU-minutes."]}}